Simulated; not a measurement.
{"formula": "YF3", "space_group": "Pnma", "property": "core-level binding energy in X-ray photoemission", "of": {"line": "F 1s"}, "method": {"name": "HSE06 without the valence electrons' spin–orbit coupling, with a core electron taken out of one atom in a supercell of 64 atoms, and the valence electrons relaxed (ΔSCF)", "program": "dft", "known_error": "In our tests without moments, this calculation in HSE06 missed 25 measured lines of B to Ti by 0.45 eV on average, mostly on the low side."}, "notes": ["The hole leaves the supercell charged. The DFT code adds 0.88 eV for its periodic images, with the electrons' permittivity of 2.5 to 2.6 that it gives in r²SCAN.", "Counted from the valence band's top, an energy tells as much of that top as of the atom's charge, and a spectrum that is counted from the Fermi level would lie higher.", "The sites of F are numbered as the structure lists them, and a value without a site is the mean over its atoms.", "The energies are the calculation's own, with no measured line to set their scale. In the supercell, the DFT code's search for a lower state of the electrons was off. Satellites, vibrations and surfaces are left out.", "The remaining notes are on the crystal's structure and ground state.", "The gap of a halide in r²SCAN is typically 25 to 35% too narrow, by our tests."], "structure": {"cell": {"a": 6.378, "b": 6.862, "c": 4.375}, "sites": [["Y", "4c", 0.1311, 0.25, 0.0621], ["F", "4c", 0.4775, 0.25, 0.912], ["F", "8d", 0.1653, 0.5632, 0.8798]], "relaxed_in": "r²SCAN", "starting_structure": "a measured one from the Crystallography Open Database"}, "values": {"binding_energy_from_the_valence_band_top_eV": 679.08, "binding_energy_from_the_valence_band_top_by_site_eV": {"F1": 678.92, "F2": 679.15}, "counted_from": "the valence band's top"}, "ground_state": {"method": "r²SCAN", "program": "dft", "energy_above_hull_meV_per_atom": 0, "magnetic_order": "none"}, "notes_on_the_results": {"notes": ["The same calculation in plain r²SCAN gives a mean of 681.09 eV. Part of that difference is the core's own, and alike in all of the element's crystals."]}, "run_times": {"this_property": ["HSE06 single point (16 atoms, 36 k-points): 13 s on 16 vCPUs (AMD EPYC).", "r²SCAN DFPT permittivity and Born charges with their ground state (16 atoms, 48 k-points, further k-points of its own for the field's response): 20 s on 4 vCPUs (Intel Xeon Platinum 8259CL).", "pydefect, image-charge correction: 2 s on 4 vCPUs (Intel Xeon).", "HSE06 ΔSCF core-level binding energy from a ground state and a spin-polarised core-hole run, 2 runs (64 atoms, 9 k-points): 23 to 37 min each on 16 vCPUs (AMD EPYC).", "r²SCAN single point (16 atoms, 36 k-points): 6 s on 4 vCPUs (AMD EPYC).", "r²SCAN ΔSCF core-level binding energy from a ground state and a spin-polarised core-hole run, 2 runs (64 atoms, 9 k-points): 49 to 60 s each on 16 vCPUs (AMD EPYC).", "Together these used 17 vCPU-hours."]}}